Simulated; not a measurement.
{"formula": "RaLaNiRuO6", "space_group": "I-4", "property": "effective masses", "method": {"name": "r²SCAN+U without spin–orbit coupling or phonons, as the bare bands' conductivity masses, averaged over each edge's carriers at 300 K", "program": "The DFT code and BoltzTraP2 26.3.1"}, "notes": ["A carrier's mass is the harmonic mean over directions.", "The distance to the next band is the least at one k-point, among the states within 0.1 eV of the edge.", "The masses are averaged over magnetic domains.", "Spin–orbit coupling on its heavy atoms can change the masses markedly.", "The moments are held in their order, which a real crystal may have lost at 300 K. Another order, even of nearly the same energy, can halve or double a heavy mass.", "These masses can depend strongly on the U, and with the same U two codes differed by a quarter in one of our tests. Real carriers in such a crystal may hop as small polarons, which are left out.", "The remaining notes are on the crystal's structure and ground state.", "Nearly all the compounds of Ra from which the hull is built are copies of like elements' compounds, so a missing competing phase is likelier than usual.", "The magnetic orders were compared without spin–orbit coupling, which is strong on Ru, and can change which is lowest.", "r²SCAN+U can choose the wrong magnetic order, or give one to a crystal that really has none."], "caution": "Some of these results are doubtful; see the notes after them.", "values": {"electron_mass_mₑ": 7.1, "electron_masses_by_direction_mₑ": {"in the ab plane": 7.2, "along c": 6.9}, "electron_density_of_states_mass_mₑ": 11, "effective_density_of_conduction_states_at_300_K_per_cm3": 8.8e+20, "distance_to_the_next_conduction_band_of_its_spin_eV": 0.06, "hole_mass_mₑ": 3.5, "hole_masses_by_direction_mₑ": {"in the ab plane": 3.5, "along c": 3.4}, "hole_density_of_states_mass_mₑ": 3.0, "effective_density_of_valence_states_at_300_K_per_cm3": 1.3e+20, "distance_to_the_next_valence_band_of_its_spin_eV": 0.02}, "structure": {"cell": {"a": 5.628, "c": 8.135}, "sites": [["Ra", "2a", 0, 0, 0], ["La", "2b", 0, 0, 0.5], ["Ni", "2c", 0, 0.5, 0.25], ["Ru", "2d", 0, 0.5, 0.75], ["O", "4f", 0, 0.5, 0.5082], ["O", "8g", 0.2007, 0.2151, 0.73]], "relaxed_in": "r²SCAN+U (U = 2.4 eV on Ni)", "starting_structure": "a guess, made by putting other elements into another crystal's structure, with its cell estimated from like compounds, by learned potentials and a fit to DFT's volumes"}, "ground_state": {"method": "r²SCAN+U", "program": "dft", "energy_above_hull_meV_per_atom": 44, "magnetic_order": "antiferromagnetic"}, "notes_on_the_results": {"notes": ["The gap of these bands, 1.30 eV, is well under HSE06's, 2.52, but HSE06 can overstate the gaps of such compounds, so either may be the nearer.", "The magnetic cell is twice as large as the crystal's primitive cell. That folds the bands, so the next band can be the same one, brought from another wavevector.", "The remaining notes are on the crystal's structure and ground state.", "A non-collinear magnetic order, of which none was calculated, is likely to be lower.", "In its magnetic order, a distortion shifts atoms by up to 0.02 Å, which is averaged out in the structure that is given.", "The crystal has moments on Ru, which has no U, and in our tests on such compounds the gap in r²SCAN+U was typically a third of HSE06's."], "on_the_method": {"known_error": "We have no test on magnets or on bands as narrow as its electrons' and holes', whose masses depend strongly on the functional and the U, and whose real carriers often hop as small polarons."}}, "run_times": {"this_property": ["r²SCAN+U single point with band energies, 5 runs (20 atoms, 216 k-points, spin-polarised): from 48 s (bands at 60 k-points) to 4.8 min (bands at 295 k-points) on 16 vCPUs, summing to 15 min.", "BoltzTraP2, band interpolation and Boltzmann transport (20 atoms, 12 bands, 395 irreducible k-points): 7 s on 4 vCPUs (AMD EPYC).", "Together these used 3.9 vCPU-hours."]}}